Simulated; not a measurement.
{"formula": "Ba4Sb3", "space_group": "I-43d", "property": "Bader charges", "method": {"name": "r²SCAN+rVV10, with Bader's analysis of the density", "program": "our DFT code", "known_error": "In our tests on over 100 crystals, our DFT code's and VASP's mean charges of an element differed by 0.01 e in the median, and by about 0.3 e at most, in perchlorates, where our DFT code's match a calculation with all the electrons."}, "notes": ["A Bader charge is not an oxidation state: in a salt it's usually smaller, and in an alloy it also counts how the atoms share the space.", "Our own script averages the atoms' charges, and gives any maximum of the density on a bond between two like atoms of a non-metal or metalloid to those atoms.", "Electrons between the atoms, as in an electride, count as an atom's unless the density has a maximum there.", "The values leave out spin–orbit coupling."], "caution": "The crystal's structure or ground state is in some doubt; see the notes after the results.", "values": {"mean_charges_e": {"Ba": 1.26, "Sb": -1.68}, "mean_basin_volumes_Å3": {"Ba": 30.4, "Sb": 54.3}}, "structure": {"cell": {"a": 10.444}, "sites": [["Ba", "16c", 0.0736, 0.0736, 0.0736], ["Sb", "12a", 0.375, 0, 0.25]], "relaxed_in": "r²SCAN+rVV10", "starting_structure": "a calculated one, made by putting other elements into a structure from the Materials Project or the Crystallography Open Database and relaxing it with the learned potential PET-OMat"}, "ground_state": {"method": "r²SCAN+rVV10", "program": "our DFT code", "energy_above_hull_meV_per_atom": 31, "magnetic_order": "none"}, "notes_on_the_results": {"notes": ["The remaining notes are on the crystal's structure and ground state.", "Spin–orbit coupling takes the ground state's density of states at the Fermi level from 1.10 to 0.75 per eV per atom. So large a change may come from a sharp peak, and is then unreliable."]}, "run_times": {"this_property": ["Our DFT code, r²SCAN+rVV10 single point with Bader charges (14 atoms, 6×6×6 k-mesh): 18 s on 16 vCPUs (AMD EPYC)."]}}